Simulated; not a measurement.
{"formula": "LiInCr4S8", "space_group": "F-43m", "property": "band gap", "method": {"name": "HSE06, without phonons or spin–orbit coupling", "program": "dft", "known_error": "In our tests on 44 magnetic insulators of 3d metals, HSE06 missed the measured gap, mostly an edge of absorption, by 0.7 eV on average, and was usually too wide."}, "notes": ["The least direct gap is taken within one spin.", "HSE06 can open a false gap in a magnetic chalcogenide, pnictide or intermetallic compound of V, Cr, Fe, Co or Ni that is really a metal, or make a real gap far too wide: in one of our tests three times the measured one.", "HSE06 with spin–orbit coupling isn't set up here for magnets.", "Spin–orbit coupling, which is left out, may change this gap.", "The remaining notes are on the crystal's structure and ground state.", "r²SCAN can choose the wrong magnetic order, or give one to a crystal that really has none."], "caution": "The crystal's structure or ground state is in some doubt; see the notes after the results.", "structure": {"cell": {"a": 10.188}, "sites": [["Li", "4a", 0, 0, 0], ["In", "4c", 0.25, 0.25, 0.25], ["Cr", "16e", 0.6295, 0.6295, 0.6295], ["S", "16e", 0.3892, 0.3892, 0.3892], ["S", "16e", 0.863, 0.863, 0.863]], "relaxed_in": "r²SCAN", "starting_structure": "a calculated one from the Materials Project"}, "values": {"band_gap_eV": 1.66, "gap_type": "between opposite spins", "valence_top_at": "Γ", "conduction_bottom_at": "Γ", "least_direct_gap_eV": 1.84, "least_direct_gap_at": "Γ", "band_gap_with_spin_orbit_eV": null}, "ground_state": {"method": "r²SCAN", "program": "dft", "energy_above_hull_meV_per_atom": 0, "band_gap_eV": 0.97, "magnetic_order": "ferromagnetic"}, "notes_on_the_results": {"notes": ["The valence top is in the majority spin, and the conduction bottom in the other.", "The remaining notes are on the crystal's structure and ground state.", "The gap depends on the magnetic order: on the k-points of the final runs in r²SCAN, an order with opposed spins at +5.9 meV per Cr has a gap about 0.7 eV wider than the given order's."]}, "run_times": {"this_property": ["HSE06 single point with band energies (14 atoms, 3×3×3 k-mesh, bands at 4 k-points, spin-polarised): 66 s on 16 vCPUs (Intel Xeon)."]}}